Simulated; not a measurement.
{"formula": "C18H30N12NiO8S6", "space_group": "P-1", "property": "effective masses", "method": {"name": "r²SCAN+rVV10 without spin–orbit coupling or phonons, as the bare bands' conductivity masses, averaged over each edge's carriers at 300 K", "program": "The DFT code and BoltzTraP2 26.3.1"}, "notes": ["A carrier's mass is the harmonic mean over directions.", "The distance to the next band is the least at one k-point, among the states within 0.1 eV of the edge.", "A density-of-states mass gives the effective density of states at 300 K, and can lie under the conductivity mass where a band isn't parabolic.", "Values are capped at 50 mₑ. A heavier mass is only rough, and the interpolation's noise can make it far too light.", "Coordinates of k are in the reciprocal axes of the conventional cell."], "caution": "Some of these results are doubtful; see the notes after them.", "values": {"electron_mass_mₑ": 47, "electron_masses_by_direction_mₑ": {"along a": 17, "at 23° from the normal to the ac plane": "over 50", "at 19° from [01−1]": "over 50"}, "electron_density_of_states_mass_mₑ": 13, "effective_density_of_conduction_states_at_300_K_per_cm3": 1.2e+21, "conduction_bottom_at": "zone-boundary point k = (0, 0, 0.5)", "distance_to_the_next_conduction_band_eV": 0.47, "hole_mass_mₑ": 9.5, "hole_masses_by_direction_mₑ": {"along a": 3.3, "at 7° from the normal to the ab plane": "over 50", "at 6° from the normal to the ac plane": "over 50"}, "hole_density_of_states_mass_mₑ": 9.5, "effective_density_of_valence_states_at_300_K_per_cm3": 7.3e+20, "valence_top_at": "zone-boundary point k = (0.5, 0, 0.5)", "distance_to_the_next_valence_band_eV": 0.01}, "structure": {"cell": {"a": 7.185, "b": 9.851, "c": 11.087, "alpha": 86.13, "beta": 77.76, "gamma": 75.56}, "sites": [["Ni", "1a", 0, 0, 0], ["C", "2i", 0.0068, 0.1776, 0.4604], ["C", "2i", 0.018, 0.7467, 0.6474], ["C", "2i", 0.0813, 0.7604, 0.4259], ["C", "2i", 0.1284, 0.6086, 0.6422], ["C", "2i", 0.1904, 0.6228, 0.4202], ["C", "2i", 0.2155, 0.5433, 0.5279], ["C", "2i", 0.3193, 0.8357, 0.1147], ["C", "2i", 0.3262, 0.3978, 0.5191], ["C", "2i", 0.4361, 0.8669, 0.6917], ["O", "2i", 0.0151, 0.6142, 0.88], ["O", "2i", 0.0969, 0.387, 0.7821], ["O", "2i", 0.3314, 0.4643, 0.0626], ["O", "2i", 0.3555, 0.5002, 0.7982], ["N", "2i", 0.045, 0.8074, 0.0437], ["N", "2i", 0.2199, 0.749, 0.0876], ["N", "2i", 0.3914, 0.3396, 0.4132], ["N", "2i", 0.4485, 0.7959, 0.797], ["N", "2i", 0.4771, 0.7864, 0.162], ["N", "2i", 0.4891, 0.2034, 0.4148], ["H", "2i", 0.0503, 0.2058, 0.264], ["H", "2i", 0.0462, 0.7447, 0.9721], ["H", "2i", 0.0684, 0.207, 0.8867], ["H", "2i", 0.0602, 0.8193, 0.3417], ["H", "2i", 0.0976, 0.0715, 0.4556], ["H", "2i", 0.2099, 0.4317, 0.0818], ["H", "2i", 0.2561, 0.5726, 0.3322], ["H", "2i", 0.261, 0.6396, 0.0937], ["H", "2i", 0.3588, 0.4751, 0.9731], ["H", "2i", 0.3508, 0.3391, 0.6035], ["H", "2i", 0.4037, 0.8509, 0.8756], ["H", "2i", 0.4565, 0.145, 0.8085], ["H", "2i", 0.5219, 0.6825, 0.1843], ["H", "2i", 0.4901, 0.3085, 0.201], ["H", "2i", 0.5138, 0.8536, 0.5041], ["S", "2i", 0.1508, 0.5195, 0.785], ["S", "2i", 0.2417, 0.0119, 0.0827], ["S", "2i", 0.3248, 0.0401, 0.6851]], "relaxed_in": "r²SCAN+rVV10", "starting_structure": "a measured one from the Crystallography Open Database"}, "ground_state": {"method": "r²SCAN+rVV10", "program": "dft", "energy_above_hull_meV_per_atom": 197, "magnetic_order": "none"}, "notes_on_the_results": {"notes": ["Electrons, whose edge lies at the zone-boundary point k = (0, 0, 0.5): 16.6 mₑ along a, 400 at 23° from the normal to the ac plane and 1100 at 19° from [01−1], with a harmonic mean of 47.3. Their density-of-states mass, with all bands and valleys, is 13.5 mₑ. At the edge's own wavevector, the next band lies 0.66 eV higher. Among the states within 0.1 eV of the edge, that vertical distance falls to about 0.47 eV.", "Holes, whose edge lies at the zone-boundary point k = (0.5, 0, 0.5): 3.32 mₑ along a, 91 at 7° from the normal to the ab plane and 430 at 6° from the normal to the ac plane, with a harmonic mean of 9.53. Their density-of-states mass, with all bands and valleys, is 9.46 mₑ. At the edge's own wavevector, the next band lies 0.10 eV lower. Among the states within 0.1 eV of the edge, that vertical distance falls to about 0.01 eV.", "HSE06 puts the conduction bottom at zone-boundary point k = (0.5, 0.5, 0), so the electrons' masses may differ from these.", "HSE06 puts the valence top at zone-boundary point k = (0.5, 0.5, 0), so the holes' masses may differ from these.", "The gap of these bands, 1.95 eV, is well under HSE06's with spin–orbit coupling, 3.43, so their edges may be other states than the real ones, or have other shapes.", "The remaining notes are on the crystal's structure and ground state.", "In our tests on crystals of molecules, so narrow a gap in r²SCAN+rVV10 was typically 40 to 50% narrower than HSE06's."], "on_the_method": {"known_error": "We have no test on crystals of molecules or on bands as narrow as its electrons' and holes', whose masses depend strongly on the functional, and whose real carriers often hop as small polarons."}}, "run_times": {"this_property": ["r²SCAN+rVV10 single point with band energies, 5 runs (75 atoms, 12 k-points): from 14 s (bands at 1 k-point) to 2.8 min (bands at 320 k-points) on 16 vCPUs (Intel Xeon), summing to 6.7 min.", "BoltzTraP2, band interpolation and Boltzmann transport (75 atoms, 5 bands, 283 irreducible k-points): 2 s on 4 vCPUs (AMD EPYC).", "Together these used 1.8 vCPU-hours."]}}